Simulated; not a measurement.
{"material": "amorphous As₄₉Se₅₁", "family": "selector and phase-change alloys", "design": {"base": "Se", "second": "As", "second_percent": 49, "third": null, "third_percent": 0, "fourth": null, "fourth_percent": 0}, "nominal_atomic_percent": {"As": 49.0, "Se": 51.0}, "method": "One cell of this glass, which learned potentials quenched from the melt and DFT then relaxed. One cell's values scatter about the glass's. The melts were cooled under a load, which was chosen to bring six trial glasses near their measured densities. So fast a quench leaves more disorder than a real glass has, and the composition may really crystallise or unmix. VASP then calculated the cells in r²SCAN+rVV10 at one k-point, without spin. A learned potential proposes how the ions follow a strain or a field, and directions in which it slides are pinned. That can leave one cell's modulus a fifth too high. The moduli are Voigt's averages, an upper bound. Neighbours are counted within 0.4 Å of the sum of their covalent radii but not across four-membered rings, and their means are over the atoms. The mean bond length averages each kind of bond's median. The formation energy is from the elements' crystals and molecules, with no correction. The electrons' responses are plain r²SCAN's. The spectrum is of independent electrons on a finer mesh, with the empty bands raised by HSE06's shift. Tauc's line is fitted where α is 100,000 to 400,000 per cm. The index is at 1550 nm, from that spectrum alone. The index leaves out the defects' absorption, below the Tauc gap or under 0.25 eV in r²SCAN. A nearly gapless cell's index can be a fifth from the others'.", "check_against_measurements": {"summary": "Against measurements on chalcogenide films and glasses, this method's mean error, and its root-mean-square error in a change, were: density 3% low and 4% (32 cases, and 1 with no value); Young's modulus 14% low and 20% (32 cases); index 7% high and 11% (18 cases); dielectric constant κ 4% high and 24% (8 cases, and 2 with no value); Tauc gap 22% low and 29% (27 cases). Over amorphous materials of all sorts, they were 1% high and 2% for 50 bond lengths, and 1% high and 13% for 53 coordination numbers. Between like materials the Tauc gap did no better than predicting no change. There were too few cases to judge dielectric constant κ. No formation energy or thermal conductivity was compared.", "properties": {"density": {"bar": "met", "least_change_taken_as_resolved": "10%"}, "Young's modulus": {"bar": "missed, with an error in a change of 20%, against a bar of 13% and 44% for predicting no change", "least_change_taken_as_resolved": "22%"}, "refractive index": {"bar": "missed, with an error in a change of 11%, against a bar of 3.5% and 22% for predicting no change", "least_change_taken_as_resolved": "13%"}, "mean bond length": {"bar": "missed, with an error in a change of 2.7% among films, against a bar of 2% and 22% for predicting no change", "least_change_taken_as_resolved": "4%"}, "mean coordination number": {"bar": "missed, with an error in a change of 13% (15% among films), against a bar of 10% and 69% for predicting no change", "least_change_taken_as_resolved": "17%"}}, "failed": {"Tauc gap, between like materials": "an error in a change of 29%, against a bar of 9% and 24% for predicting no change"}}, "atoms_in_the_cell": {"As": 48, "Se": 50}, "density_g_per_cm3": 4.509, "youngs_modulus_gpa": 16.805, "mean_coordination": 2.49, "mean_bond_length_angstrom": 2.438, "formation_energy_ev_per_atom": -0.02, "static_dielectric_constant": 11.784, "refractive_index": 3.009, "tauc_gap_ev": 1.443, "bulk_modulus_gpa": 14.454, "shear_modulus_gpa": 6.433, "electronic_dielectric_constant": 8.405, "hse06_gap_between_levels_at_gamma_ev": 1.034, "failures": [], "structure_from_the_learned_potential": {"cubic_cell_side_angstrom": 14.048, "positions_angstrom": {"As": [[0.847, 2.787, 5.939], [4.149, 9.402, 12.628], [3.37, 8.729, 3.628], [12.53, 10.732, 6.053], [11.045, 12.508, 0.887], [9.343, 11.733, 11.769], [13.506, 4.924, 1.199], [0.877, 8.04, 12.59], [11.949, 7.565, 5.214], [5.404, 2.586, 7.038], [1.977, 7.529, 0.766], [5.089, 0.878, 10.498], [9.015, 1.321, 10.923], [4.872, 10.441, 7.998], [13.701, 13.148, 3.522], [1.916, 9.143, 7.158], [6.484, 10.927, 9.816], [6.21, 10.68, 4.451], [12.371, 3.307, 3.691], [7.805, 0.092, 7.946], [6.987, 7.793, 12.086], [2.052, 9.799, 1.754], [4.096, 5.838, 5.747], [0.675, 4.366, 12.164], [6.135, 2.593, 1.323], [5.897, 5.949, 10.789], [6.721, 9.543, 6.611], [9.085, 6.373, 12.086], [13.98, 5.823, 8.185], [2.234, 0.847, 8.438], [11.551, 13.847, 4.673], [11.514, 11.212, 10.668], [8.572, 12.905, 5.954], [4.265, 13.77, 1.957], [10.306, 5.244, 6.886], [6.269, 5.642, 2.809], [8.139, 8.091, 1.157], [13.241, 0.28, 10.307], [12.285, 8.848, 12.949], [2.162, 13.717, 12.655], [12.581, 11.256, 2.364], [9.515, 1.409, 1.23], [9.94, 10.563, 13.862], [7.239, 3.366, 13.19], [11.559, 3.314, 9.232], [8.706, 8.266, 3.603], [10.527, 6.55, 3.417], [12.669, 5.344, 6.09]], "Se": [[13.83, 2.449, 9.355], [12.121, 5.621, 9.78], [2.141, 0.384, 0.889], [8.089, 5.049, 10.34], [7.788, 10.463, 0.855], [11.976, 1.954, 5.671], [10.216, 13.884, 12.411], [11.899, 1.699, 1.889], [10.229, 7.648, 6.897], [9.175, 13.269, 2.152], [0.976, 13.034, 9.353], [9.569, 4.76, 4.643], [1.976, 9.956, 11.713], [10.738, 2.952, 11.468], [8.768, 4.988, 0.02], [5.846, 7.411, 1.227], [5.436, 3.016, 9.434], [11.869, 12.882, 6.862], [2.597, 4.358, 6.869], [7.795, 8.902, 10.108], [8.057, 2.432, 2.815], [4.268, 1.476, 3.424], [13.938, 0.51, 12.615], [5.246, 4.614, 12.709], [6.139, 4.817, 6.605], [4.074, 10.577, 0.705], [4.322, 13.721, 8.508], [6.855, 7.184, 4.602], [3.818, 10.851, 4.67], [7.754, 2.075, 6.625], [1.559, 4.151, 0.372], [0.499, 11.498, 5.03], [3.893, 8.243, 8.293], [11.394, 8.774, 10.745], [5.941, 0.491, 0.257], [12.958, 11.153, 12.628], [0.007, 8.249, 8.319], [0.761, 2.888, 3.541], [1.833, 6.294, 11.247], [12.683, 5.411, 13.012], [5.244, 11.369, 11.809], [3.057, 1.658, 11.534], [6.323, 12.972, 5.111], [14.003, 7.186, 1.965], [11.048, 10.653, 4.109], [8.699, 10.76, 7.117], [1.935, 0.66, 6.044], [4.004, 5.111, 3.406], [9.978, 0.316, 8.951], [1.599, 7.909, 5.097]]}}, "structure_relaxed_by_dft": {"cubic_cell_side_angstrom": 14.058, "positions_angstrom": {"As": [[0.876, 2.684, 5.975], [4.226, 9.444, 12.675], [3.355, 8.766, 3.672], [12.442, 10.629, 5.907], [11.058, 12.505, 0.816], [9.256, 11.715, 11.771], [13.63, 4.92, 1.266], [0.937, 8.121, 12.58], [11.915, 7.513, 5.257], [5.281, 2.57, 7.054], [2.006, 7.56, 0.742], [5.106, 1.022, 10.585], [9.037, 1.316, 10.839], [4.802, 10.421, 8.073], [13.698, 13.139, 3.463], [1.918, 9.164, 7.194], [6.515, 10.921, 9.812], [6.144, 10.723, 4.495], [12.362, 3.244, 3.749], [7.821, 0.069, 7.916], [7.117, 7.855, 12.132], [2.064, 9.835, 1.764], [4.051, 5.887, 5.741], [0.748, 4.442, 12.169], [6.153, 2.653, 1.283], [5.966, 6.031, 10.843], [6.659, 9.529, 6.65], [9.177, 6.374, 12.126], [13.995, 5.905, 8.235], [2.276, 0.785, 8.459], [11.547, 13.863, 4.605], [11.394, 11.187, 10.582], [8.571, 12.879, 5.931], [4.319, 13.817, 1.994], [10.322, 5.215, 7.01], [6.182, 5.618, 2.798], [8.146, 8.092, 1.202], [13.275, 0.328, 10.308], [12.368, 8.842, 12.855], [2.186, 13.75, 12.701], [12.607, 11.231, 2.283], [9.54, 1.403, 1.226], [9.918, 10.54, 13.863], [7.289, 3.377, 13.131], [11.652, 3.33, 9.272], [8.7, 8.214, 3.666], [10.506, 6.441, 3.479], [12.67, 5.321, 6.156]], "Se": [[13.938, 2.483, 9.388], [12.198, 5.62, 9.897], [2.154, 0.37, 0.935], [8.142, 5.078, 10.367], [7.804, 10.481, 0.915], [12.036, 1.868, 5.741], [10.2, 13.862, 12.345], [11.922, 1.647, 1.942], [10.219, 7.617, 6.97], [9.211, 13.271, 2.145], [0.94, 13.016, 9.345], [9.519, 4.695, 4.779], [2.047, 10.034, 11.75], [10.755, 2.935, 11.476], [8.761, 5.02, 0.061], [5.843, 7.453, 1.265], [5.365, 3.128, 9.42], [11.795, 12.754, 6.764], [2.504, 4.437, 6.832], [7.811, 8.879, 10.045], [8.067, 2.41, 2.8], [4.334, 1.573, 3.39], [13.959, 0.476, 12.647], [5.272, 4.606, 12.695], [6.075, 4.767, 6.501], [4.112, 10.639, 0.734], [4.401, 13.748, 8.646], [6.84, 7.15, 4.621], [3.738, 10.922, 4.685], [7.61, 2.022, 6.571], [1.671, 4.233, 0.368], [0.43, 11.417, 4.925], [3.848, 8.203, 8.334], [11.318, 8.74, 10.731], [5.941, 0.542, 0.223], [12.926, 11.168, 12.492], [14.02, 8.341, 8.335], [0.743, 2.818, 3.58], [1.873, 6.391, 11.217], [12.777, 5.388, 13.083], [5.378, 11.384, 11.861], [3.017, 1.698, 11.556], [6.293, 13.015, 5.154], [0.012, 7.217, 2.004], [10.98, 10.616, 3.934], [8.69, 10.717, 7.066], [2.101, 0.619, 6.042], [3.877, 5.216, 3.37], [10.02, 0.428, 8.84], [1.568, 7.921, 5.129]]}}, "run_times": ["melt and quench on a learned NEP in LAMMPS, and an anneal on PET-MAD-S 1.6, 6 runs (98 to 102 atoms): 690 to 1,155 s each on 4 vCPUs (AMD EPYC).", "r²SCAN+rVV10 relaxation in VASP, 6 runs (98 to 102 atoms): 439 to 1,670 s each on 16 vCPUs (AMD EPYC, Intel Xeon).", "r²SCAN response to a field in VASP, 4 runs (98 to 102 atoms): 1,328 to 3,467 s each on 16 vCPUs (AMD EPYC).", "r²SCAN+rVV10 force constants in VASP, 4 runs (98 to 102 atoms): 417 to 703 s each on 16 vCPUs (AMD EPYC, Intel Xeon).", "r²SCAN+rVV10 elastic constants in VASP, 6 runs (98 to 102 atoms): 652 to 1,310 s each on 16 vCPUs (AMD EPYC, Intel Xeon).", "HSE06 levels in VASP, 4 runs (98 to 102 atoms): 167 to 212 s each on 16 vCPUs (AMD EPYC, Intel Xeon).", "r²SCAN optical spectrum in VASP, 4 runs (98 to 102 atoms): 366 to 846 s each on 16 vCPUs (AMD EPYC, Intel Xeon)."]}